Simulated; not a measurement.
{"formula": "Ca2Au3Bi", "space_group": "Pmm2", "property": "relaxed structure and formation energy", "method": {"name": "r²SCAN", "program": "our DFT code", "known_error": "On alloys and other crystals with few anions or none in our tests, it missed measured formation enthalpies by 0.05 eV per atom and volumes by 1.5% on average. Its competing phases and elements may have used any of our builds. Put on one zero, their energies agreed within 0.13 meV per atom in nine of ten, but about one magnetic run in fifty ended in another state."}, "notes": ["A learned potential took the relaxation's first steps, and DFT finished it. No distortion of lower symmetry was looked for, except any that an order of spins or orbitals brings, so the crystal may be unstable against one.", "The values with spin–orbit coupling rest on a further run, with no atom moved. All the others leave it out. In our tests on six compounds, our DFT code and VASP differed by 0.01 eV per atom on average in the coupling's effect on the formation energy.", "The hull is built from a list of measured and predicted phases of these elements, in the same method. Most of those were relaxed by a learned potential and then loosely by DFT, which in a few left the potential's cell as it was.", "In our tests the cohesive energies of 22 transition metals missed by 0.4 eV per atom on average, and a compound carries its elements' errors in proportion.", "Without spin–orbit coupling, which lowers free atoms of Tl, Pb, Bi and Po, the cohesive energy is too high.", "The states at the Fermi level are averaged over about 0.1 eV.", "A label such as Ca1 counts that element's sites, in the structure's order.", "The formation energy is relative to fcc Ca, fcc Au and rhombohedral Bi.", "Our list of phases has no other structure of this formula, so none was compared."], "values": {"formation_energy_eV_per_atom": -0.73, "energy_above_hull_meV_per_atom": 58, "cohesive_energy_eV_per_atom": 3.52, "band_gap_eV": 0.0, "states_at_fermi_level_per_eV_per_atom": 0.34, "unenhanced_sommerfeld_coefficient_mJ_per_K2_per_mol_of_atoms": 0.8, "density_g_per_cm3": 10.05, "volume_Å3_per_atom": 24.24, "magnetic_order": "none", "formation_energy_with_spin_orbit_eV_per_atom": -0.718, "band_gap_with_spin_orbit_eV": 0.0, "states_at_fermi_level_with_spin_orbit_per_eV_per_atom": 0.33, "dimensions_of_bonding": 3, "is_polar": true, "nearest_neighbours_Å": {"Au–Au": 2.72, "Au–Bi": 2.84, "Ca–Au": 3.14}, "neighbours": {"Ca1": "8 Au (2 at 3.14, 4 at 3.16 and 2 at 3.83 Å), 4 Bi at 3.44 Å and 2 Ca at 3.58 Å", "Ca2": "10 Au (4 at 3.19, 2 at 3.21 and 4 at 3.30 Å), 2 Bi at 3.58 Å and 2 Ca at 3.58 Å", "Au1": "3 Au (1 at 2.72 and 2 at 2.74 Å) and 6 Ca (2 at 3.14 and 4 at 3.19 Å)", "Au2": "1 Au at 2.72 Å, 2 Bi at 2.84 Å and 6 Ca (4 at 3.30 and 2 at 3.83 Å) [2 more Au at 3.58 Å]", "Au3": "2 Au at 2.74 Å, 1 Bi at 2.92 Å and 6 Ca (4 at 3.16 and 2 at 3.21 Å)", "Bi": "3 Au (2 at 2.84 and 1 at 2.92 Å), 6 Ca (4 at 3.44 and 2 at 3.58 Å) and 2 Bi at 3.58 Å"}, "lowest_mixture_of_other_formulas": [{"formula": "CaAu2", "space_group": "Imma", "share_of_atoms": 0.5, "formation_energy_eV_per_atom": -0.763, "structure_is_from": "the Materials Project"}, {"formula": "CaAuBi", "space_group": "F-43m", "share_of_atoms": 0.5, "formation_energy_eV_per_atom": -0.813, "structure_is_from": "the Materials Project"}], "energy_above_that_mixture_meV_per_atom": 58}, "structure": {"cell": {"a": 3.585, "b": 4.674, "c": 8.681}, "sites": [["Ca", "1a", 0, 0, 0], ["Ca", "1b", 0, 0.5, 0.4378], ["Au", "1c", 0.5, 0, 0.297], ["Au", "1c", 0.5, 0, 0.6099], ["Au", "1d", 0.5, 0.5, 0.1316], ["Bi", "1d", 0.5, 0.5, 0.795]], "relaxed_in": "r²SCAN", "before_relaxation": {"source": "a calculated one from the Alexandria database", "space_group": "Pmm2", "cell": {"a": 3.569, "b": 4.752, "c": 8.761}, "sites": [["Ca", "1a", 0, 0, 0], ["Ca", "1b", 0, 0.5, 0.4355], ["Au", "1c", 0.5, 0, 0.2965], ["Au", "1c", 0.5, 0, 0.6108], ["Au", "1d", 0.5, 0.5, 0.1296], ["Bi", "1d", 0.5, 0.5, 0.7932]]}}, "notes_on_the_results": {"notes": ["No lower state came from starting with parallel spins."]}, "run_times": {"relaxation_and_ground_state": ["The learned potential PET-MAD, first guess at the structure, which DFT may not use (6 atoms): 13 s on 4 vCPUs (AMD EPYC).", "Our DFT code, r²SCAN single point, 5 runs (6 atoms): from 10 s (210 k-points, light settings) to 23 s (630 k-points) on 4 vCPUs (AMD EPYC), summing to 80 s.", "Our DFT code, r²SCAN relaxation (6 atoms, 252 k-points, 4 steps): 19 s on 4 vCPUs (AMD EPYC).", "Our DFT code, r²SCAN single point with band energies (6 atoms, 288 k-points, bands at 282 k-points): 12 s on 16 vCPUs (AMD EPYC).", "Our DFT code, r²SCAN single point with density of states (6 atoms, 128 k-points, 1,024-point k-mesh for the density of states): 26 s on 4 vCPUs (AMD EPYC).", "Our DFT code, r²SCAN+SOC single point with density of states (6 atoms, 128 k-points, 1,024-point k-mesh for the density of states): 27 s on 16 vCPUs (AMD EPYC).", "Together these used 20 vCPU-minutes."]}}